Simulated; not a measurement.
{"formula": "CuGe2As3", "space_group": "Imm2", "property": "surface energy and work function", "of": {"face": "(1 0 1)", "terminations": ["CuGe2, with 2 As at 0.78 Å beneath it as cut", "As, with 2 As at 0.09 Å beneath it as cut"]}, "method": {"name": "r²SCAN on a slab", "program": "dft", "known_error": "In our r²SCAN tests, work functions were 0.2 eV too low on average and up to 0.7 (37 faces of 16 crystals), and five elements' mean surface energies within 21% of measurement; compounds' are untested."}, "notes": ["The surface stress is rough: in our test on one face of a metal, it went from 0.8 to 1.9 N/m with the mesh and the thickness.", "The cut breaks 4.9 Ge–As (2.49 Å) and 2.5 Cu–As (2.34 Å) bonds per nm², for the two new faces together.", "The slab's two sides differ, so its energy and stress are their means, and any pair of numbers is in the order of the terminations.", "The slab is bare and stoichiometric. A learned potential (PET-OMat) chose its cut and starting positions, from which r²SCAN relaxed it, with its middle held. A reconstruction may have been missed, and no other thickness was tried."], "values": {"mean_surface_energy_J_per_m2": 0.64, "work_function_eV": [4.93, 5.59], "mean_tensile_surface_stress_averaged_over_directions_N_per_m": 0.9, "outer_atoms_move_out_from_slab_middle_A": [{"Cu": -0.86, "Ge": 0.22}, {"As": -0.31}]}, "structure": {"cell": {"a": 3.97, "b": 11.835, "c": 5.62}, "sites": [["Cu", "2a", 0, 0, 0], ["Ge", "4d", 0, 0.3362, 0.0214], ["As", "2b", 0, 0.5, 0.2801], ["As", "4d", 0, 0.1598, 0.2534]], "relaxed_in": "r²SCAN", "starting_structure": "a calculated one from the Alexandria database", "slab": {"atoms": 30, "thickness_A": 16.2, "surface_cell": {"a": 6.84, "b": 6.85, "gamma": 119.7}}}, "ground_state": {"method": "r²SCAN", "program": "dft", "energy_above_hull_meV_per_atom": 6, "magnetic_order": "none"}, "notes_on_the_results": {"notes": ["The remaining notes are on the crystal's structure and ground state.", "The crystal lies 6 meV per atom above another structure of this formula, one from Alexandria in space group Cc."]}, "run_times": {"this_property": ["The learned potential PET-OMat, first guess at the structure, which DFT may not use (6 atoms): 9 s on 4 vCPUs (Intel Xeon).", "The learned potential PET-OMat, screening and relaxations of candidate slabs, 3 runs (at most 112 atoms): from 49 s (1 face) to 5.4 min (14 faces) on 16 vCPUs (AMD EPYC), summing to 7.0 min.", "r²SCAN relaxation in a fixed cell, 4 runs (cell with vacuum): from 28 s (18 atoms, 70 k-points, 5 steps) to 88 s (36 atoms, 30 k-points, 6 steps) on 16 vCPUs, summing to 4.2 min.", "r²SCAN single point, 6 runs: from 30 s (18 atoms, 140 k-points, cell with vacuum) to 73 s (36 atoms, 70 k-points, cell with vacuum) on 16 vCPUs (AMD EPYC), summing to 4.7 min.", "r²SCAN single point, 2 runs (6 atoms): 85 s (1,280 k-points) and 2.1 min (1,456 k-points) on 4 vCPUs (AMD EPYC).", "Together these used 4.5 vCPU-hours.", "These runs were for 4 cuts of its faces together."]}}